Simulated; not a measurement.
{"material": "amorphous Ge₁₉Te₄₇Se₃₄", "nominal_atomic_percent": {"Ge": 19.0, "Se": 34.0, "Te": 47.0}, "how_its_cells_were_made": "A learned potential (a NEP) cooled 6 melts of about 100 atoms (starting temperature 1200 K) at 0.7 K/ps, under 0.3 GPa, and another, PET-MAD, annealed them. VASP, in r²SCAN+rVV10 without spin, then relaxed each glass's atoms and volume at 0 K. The melts were cooled under a load, which was chosen to bring six trial glasses near their measured densities. So fast a quench leaves more disorder than a real glass has, and the composition may really crystallise or unmix.", "cell": "Number 2 of 6. One cell's values scatter about the glass's.", "atoms_in_the_cell": {"Ge": 19, "Se": 34, "Te": 47}, "structure": {"method": "A learned potential's quench, last relaxed in r²SCAN+rVV10 by our DFT code.", "cubic_cell_side_angstrom": 14.87, "positions_angstrom": {"Ge": [[6.0, 12.63, 10.5], [1.12, 5.31, 1.33], [2.37, 5.4, 11.65], [11.94, 1.77, 2.13], [11.83, 8.48, 10.01], [5.95, 1.37, 11.98], [2.87, 14.34, 11.41], [1.24, 0.23, 8.31], [0.21, 2.16, 2.83], [11.4, 1.98, 11.93], [10.6, 3.23, 6.75], [0.77, 8.05, 9.83], [11.2, 5.86, 8.32], [7.62, 1.46, 5.18], [5.9, 5.21, 10.98], [3.64, 6.74, 8.49], [14.68, 0.54, 11.85], [13.16, 1.55, 8.74], [8.79, 3.55, 12.49]], "Se": [[9.36, 2.11, 10.69], [0.67, 7.03, 11.96], [0.11, 6.82, 7.91], [6.39, 12.07, 1.01], [5.47, 2.97, 10.27], [0.1, 2.25, 7.44], [1.55, 3.48, 12.87], [5.95, 6.43, 8.94], [6.17, 2.24, 3.43], [13.2, 1.59, 4.2], [14.15, 5.43, 14.64], [9.19, 4.63, 8.05], [13.06, 3.06, 10.57], [6.81, 2.0, 7.34], [10.11, 9.45, 11.36], [3.77, 12.88, 9.75], [12.53, 4.62, 6.75], [8.14, 10.63, 3.25], [4.26, 0.2, 13.19], [13.97, 14.33, 9.57], [2.19, 1.4, 10.24], [6.94, 2.65, 13.73], [2.99, 8.84, 9.44], [1.02, 13.29, 12.42], [12.05, 6.17, 10.54], [2.47, 4.83, 9.33], [4.42, 6.16, 12.57], [10.89, 8.16, 7.84], [11.1, 1.08, 7.66], [9.63, 2.72, 4.65], [2.02, 7.47, 1.67], [0.6, 4.45, 3.47], [7.32, 14.57, 10.92], [10.85, 3.51, 13.68]], "Te": [[12.23, 14.65, 13.09], [13.14, 12.29, 6.81], [8.14, 13.77, 4.87], [10.62, 14.06, 2.14], [5.84, 10.68, 12.2], [14.06, 1.59, 0.52], [4.51, 1.01, 6.83], [13.37, 12.06, 0.39], [2.04, 12.77, 6.65], [7.39, 8.0, 6.36], [11.12, 7.87, 13.94], [10.49, 11.89, 7.89], [7.54, 6.6, 3.59], [10.45, 13.35, 10.13], [10.93, 4.52, 2.35], [2.22, 12.83, 0.96], [13.69, 10.07, 2.79], [4.79, 9.28, 5.68], [11.26, 11.64, 12.21], [7.11, 11.23, 8.57], [6.14, 12.58, 6.36], [9.44, 9.61, 5.25], [2.77, 3.61, 0.2], [7.48, 5.68, 0.85], [8.94, 0.24, 0.22], [3.46, 6.88, 5.86], [0.34, 14.06, 4.92], [2.21, 0.43, 3.22], [11.92, 11.64, 4.33], [3.81, 11.83, 2.96], [14.3, 9.13, 6.83], [10.39, 6.93, 4.02], [10.09, 11.18, 1.69], [12.45, 6.68, 1.23], [5.29, 4.38, 4.6], [4.57, 6.61, 1.62], [7.9, 11.5, 13.86], [8.26, 5.94, 11.73], [2.12, 10.51, 4.82], [14.52, 9.79, 14.3], [13.67, 7.77, 4.49], [6.5, 14.68, 1.31], [13.97, 10.04, 10.18], [7.86, 8.29, 14.79], [5.2, 9.1, 0.65], [2.35, 10.53, 14.11], [3.08, 3.21, 5.97]]}}, "density": {"method": "The volume that VASP's r²SCAN+rVV10 gave after the learned potential's quench.", "known_error": "It was about 4% under the measured density in 32 chalcogenide glasses and films.", "g_per_cm3": 5.08}, "thermal_conductivity": {"method": "Calculated by the harmonic theory of Allen and Feldman, in r²SCAN+rVV10 without spin, by our plane-wave PAW DFT code. That relaxed the cell's atoms again at its volume, to 0.003 eV/Å, and found its force constants by perturbation theory, at 300 eV and Γ. They were interpolated to 4×4×4 wavevectors. The long-ranged forces of the Born charges are left out in this cell, where the filled and empty levels at that k-point, which may be a defect's, lie within 0.5 eV, and the levels there are smeared by 0.05 eV. A mode's diffusivity sums its couplings to the others by the heat flux, and we gave that sum's delta function a Gaussian's standard deviation of 0.3 meV, which is four spacings of the lower half of the modes. The modes have Bose–Einstein statistics, and the structure is frozen at every temperature. Anharmonicity, the long free paths of sound waves, any electrons' heat and a film's interfaces are left out.", "known_error": "It usually reads low, and it failed its check on changes. For about 35 chalcogenide glasses and films at room temperature, it gave a median of about 0.75 of the measured value, and 0.6 to 1.15 for eight in ten. Most bulk selenides read about 0.7, as did Ge₂Sb₂Te₅, the best-measured film, while one laboratory's films and two Te-rich glasses mostly read high. It followed the changes among bulk Ge–Ga–Se glasses, but among like tellurides it did worse than assuming none. Other temperatures are unchecked, and many such glasses soften or crystallise below 600 K.", "cautions": ["Some of these results are doubtful; see the notes after them."], "at_300_k_w_per_m_k": 0.136, "along_x_y_and_z_at_300_k_w_per_m_k": [0.16, 0.13, 0.12], "by_temperature_w_per_m_k": {"100 K": 0.128, "150 K": 0.133, "200 K": 0.135, "250 K": 0.136, "300 K": 0.136, "400 K": 0.137, "500 K": 0.137, "600 K": 0.137}, "notes_on_the_results": {"cautions": ["In this cell, some interpolated modes away from Γ are imaginary, and are left out."]}}, "run_times": ["r²SCAN+rVV10 relaxation, perturbation theory and Allen–Feldman sums in our DFT code (100 atoms): 2,954 s on 16 vCPUs (AMD EPYC)."]}